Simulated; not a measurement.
{"material": "amorphous Ge₃₁As₁₂Te₄₇Se₁₀", "family": "infrared chalcogenide glasses", "design": {"base": "Te", "second": "As", "second_percent": 12, "third": "Se", "third_percent": 10, "fourth": "Ge", "fourth_percent": 31}, "nominal_atomic_percent": {"As": 12.0, "Ge": 31.0, "Se": 10.0, "Te": 47.0}, "method": "One cell of this glass, which learned potentials quenched from the melt and DFT then relaxed. One cell's values scatter about the glass's. The melts were cooled under a load, which was chosen to bring six trial glasses near their measured densities. So fast a quench leaves more disorder than a real glass has, and the composition may really crystallise or unmix. VASP then calculated the cells in r²SCAN+rVV10 at one k-point, without spin. A cell counts as relaxed if no force is over 0.15 eV/Å. A learned potential proposes how the ions follow a strain or a field, and directions in which it slides are pinned. That can leave one cell's modulus a fifth too high. The moduli are Voigt's averages, an upper bound. Neighbours are counted within 0.4 Å of the sum of their covalent radii but not across four-membered rings, and their means are over the atoms. The mean bond length averages each kind of bond's median. The formation energy is from the elements' crystals and molecules, whose runs had their own cutoff and k-meshes, with no correction. The electrons' responses are plain r²SCAN's. The spectrum is of independent electrons on a finer mesh, with the empty bands raised by HSE06's shift. Tauc's line is fitted where α is 100,000 to 400,000 per cm. The index is at 1550 nm, from that spectrum alone. The index leaves out the defects' absorption, below the Tauc gap or under 0.25 eV in r²SCAN. A nearly gapless cell's index can be a fifth from the others'.", "check_against_measurements": {"summary": "Against measurements on chalcogenide films and glasses, this method's mean error, and its root-mean-square error in a change, were: density 3% low and 4% (32 cases, and 1 with no value); Young's modulus 14% low and 20% (32 cases); index 7% high and 11% (18 cases); dielectric constant κ 4% high and 24% (8 cases, and 2 with no value); Tauc gap 22% low and 29% (27 cases). Over amorphous materials of all sorts, they were 1% high and 2% for 50 bond lengths, and 1% high and 13% for 53 coordination numbers. Between like materials the Tauc gap did no better than predicting no change. There were too few cases to judge dielectric constant κ. No formation energy or thermal conductivity was compared.", "properties": {"density": {"bar": "met", "least_change_taken_as_resolved": "10%"}, "Young's modulus": {"bar": "missed, with an error in a change of 20%, against a bar of 13% and 44% for predicting no change", "least_change_taken_as_resolved": "22%"}, "refractive index": {"bar": "missed, with an error in a change of 11%, against a bar of 3.5% and 22% for predicting no change", "least_change_taken_as_resolved": "13%"}, "mean bond length": {"bar": "missed, with an error in a change of 2.7% among films, against a bar of 2% and 22% for predicting no change", "least_change_taken_as_resolved": "4%"}, "mean coordination number": {"bar": "missed, with an error in a change of 13% (15% among films), against a bar of 10% and 69% for predicting no change", "least_change_taken_as_resolved": "17%"}}, "failed": {"Tauc gap, between like materials": "an error in a change of 29%, against a bar of 9% and 24% for predicting no change"}}, "atoms_in_the_cell": {"As": 12, "Ge": 31, "Se": 10, "Te": 47}, "density_g_per_cm3": 5.165, "youngs_modulus_gpa": 22.527, "mean_coordination": 2.72, "mean_bond_length_angstrom": 2.593, "formation_energy_ev_per_atom": 0.023, "bulk_modulus_gpa": 17.975, "shear_modulus_gpa": 8.724, "failures": [], "structure_from_the_learned_potential": {"cubic_cell_side_angstrom": 14.68, "positions_angstrom": {"As": [[9.208, 2.584, 7.286], [0.462, 10.873, 1.617], [0.116, 14.678, 9.925], [4.299, 13.456, 12.698], [11.71, 14.582, 7.733], [13.166, 0.51, 4.432], [8.546, 9.277, 5.863], [14.164, 2.216, 0.512], [10.952, 14.468, 5.389], [9.776, 1.943, 4.945], [10.888, 4.187, 13.637], [1.024, 4.57, 3.304]], "Ge": [[12.397, 6.697, 2.101], [1.782, 4.043, 8.19], [11.852, 2.852, 0.862], [2.018, 0.303, 6.769], [6.003, 2.214, 12.511], [10.108, 11.633, 9.139], [12.408, 9.176, 10.188], [3.012, 6.085, 3.326], [9.901, 2.21, 12.58], [2.948, 6.495, 13.88], [12.707, 13.838, 2.42], [11.402, 10.31, 0.79], [6.765, 8.629, 13.733], [4.182, 9.162, 2.091], [14.04, 12.196, 7.873], [6.056, 14.599, 1.262], [9.331, 5.078, 7.371], [3.523, 7.859, 11.367], [11.647, 8.953, 7.769], [12.098, 7.273, 5.989], [2.536, 9.84, 8.432], [13.638, 2.253, 12.794], [4.156, 1.561, 6.397], [5.997, 9.299, 8.196], [6.39, 11.81, 4.302], [0.496, 4.454, 0.892], [4.345, 2.88, 4.34], [8.68, 5.48, 10.538], [7.539, 0.862, 4.615], [8.09, 13.547, 12.394], [8.879, 9.766, 12.743]], "Se": [[12.791, 4.396, 12.215], [6.361, 8.338, 5.911], [9.766, 11.486, 14.201], [4.353, 11.204, 7.814], [9.291, 8.761, 8.136], [7.681, 13.559, 3.185], [4.454, 5.147, 4.986], [5.181, 9.477, 12.075], [6.398, 2.435, 3.207], [2.423, 4.14, 14.245]], "Te": [[1.231, 1.862, 11.532], [0.405, 13.681, 12.314], [6.329, 0.291, 6.873], [9.469, 14.186, 8.987], [11.534, 4.345, 2.948], [7.372, 6.11, 12.884], [10.262, 8.013, 1.378], [7.085, 5.775, 8.469], [1.202, 4.679, 10.623], [14.2, 6.768, 0.206], [8.357, 2.843, 10.57], [13.559, 8.058, 4.013], [4.746, 6.653, 1.296], [2.702, 10.406, 0.257], [2.762, 8.556, 4.186], [10.698, 0.558, 1.441], [11.595, 11.565, 3.059], [0.048, 8.121, 10.821], [11.856, 0.467, 12.167], [10.879, 8.147, 12.07], [13.668, 10.136, 14.215], [11.115, 5.678, 9.201], [3.696, 13.881, 2.325], [2.381, 13.729, 9.044], [4.192, 3.157, 8.417], [6.664, 9.992, 2.42], [1.181, 6.206, 6.823], [7.738, 11.747, 6.527], [0.27, 2.189, 7.137], [0.327, 13.447, 5.332], [9.765, 6.385, 5.166], [6.29, 12.404, 14.157], [12.385, 11.711, 10.619], [8.008, 1.6, 14.284], [11.779, 11.293, 6.596], [3.863, 0.925, 14.125], [13.251, 5.117, 6.888], [5.978, 14.615, 10.945], [7.934, 11.231, 10.778], [11.633, 2.435, 8.27], [1.552, 10.422, 10.823], [4.805, 5.469, 11.965], [3.819, 7.553, 8.561], [0.308, 13.511, 1.212], [3.863, 12.291, 4.639], [2.213, 2.224, 3.029], [0.425, 9.88, 6.931]]}}, "structure_relaxed_by_dft": {"cubic_cell_side_angstrom": 14.728, "positions_angstrom": {"As": [[9.219, 2.59, 7.273], [0.433, 10.908, 1.603], [0.108, 14.679, 9.944], [4.327, 13.507, 12.772], [11.738, 14.663, 7.849], [13.21, 0.517, 4.494], [8.565, 9.297, 5.833], [14.229, 2.244, 0.486], [11.024, 14.464, 5.478], [9.854, 1.9, 4.955], [10.929, 4.21, 13.622], [1.049, 4.569, 3.333]], "Ge": [[12.449, 6.743, 2.094], [1.911, 4.085, 8.189], [11.914, 2.876, 0.812], [2.038, 0.283, 6.761], [6.106, 2.173, 12.492], [9.873, 11.665, 8.962], [12.285, 9.149, 10.204], [3.058, 6.068, 3.327], [9.982, 2.203, 12.558], [3.045, 6.553, 13.895], [12.762, 13.932, 2.44], [11.451, 10.388, 0.788], [6.726, 8.659, 13.862], [4.144, 9.242, 2.17], [13.985, 12.191, 8.029], [6.098, 14.693, 1.255], [9.29, 5.103, 7.395], [3.428, 7.834, 11.425], [11.656, 8.966, 7.765], [12.143, 7.283, 5.996], [2.552, 9.952, 8.49], [13.729, 2.311, 12.806], [4.228, 1.467, 6.356], [6.047, 9.364, 8.26], [6.39, 11.879, 4.389], [0.523, 4.479, 0.915], [4.408, 2.835, 4.337], [8.574, 5.356, 10.543], [7.632, 0.82, 4.592], [8.133, 13.535, 12.385], [8.869, 9.781, 12.858]], "Se": [[12.862, 4.453, 12.232], [6.358, 8.396, 5.941], [9.772, 11.528, 14.288], [4.411, 11.305, 8.008], [9.316, 8.686, 8.078], [7.715, 13.569, 3.162], [4.489, 5.108, 4.989], [5.023, 9.465, 12.312], [6.541, 2.515, 3.296], [2.44, 4.206, 14.274]], "Te": [[1.271, 1.829, 11.531], [0.382, 13.74, 12.381], [6.425, 0.222, 6.844], [9.478, 14.31, 9.093], [11.578, 4.388, 2.902], [7.397, 6.166, 12.927], [10.319, 8.079, 1.337], [7.03, 5.897, 8.502], [1.503, 4.686, 10.673], [14.241, 6.765, 0.195], [8.353, 2.711, 10.548], [13.555, 8.151, 4.003], [4.799, 6.776, 1.339], [2.702, 10.442, 0.274], [2.737, 8.508, 4.245], [10.764, 0.576, 1.424], [11.702, 11.619, 3.067], [14.644, 8.152, 10.748], [11.957, 0.483, 12.188], [10.791, 8.127, 12.149], [13.697, 10.213, 14.208], [10.995, 5.629, 9.343], [3.746, 13.936, 2.343], [2.399, 13.785, 9.063], [4.285, 3.091, 8.371], [6.636, 10.051, 2.494], [1.221, 6.323, 6.943], [7.797, 11.745, 6.62], [0.34, 2.228, 7.222], [0.239, 13.485, 5.417], [9.825, 6.346, 5.171], [6.324, 12.482, 14.246], [12.141, 11.687, 10.544], [8.107, 1.577, 14.285], [11.863, 11.283, 6.556], [3.931, 0.949, 14.149], [13.391, 5.137, 6.783], [5.997, 14.587, 10.939], [7.901, 11.176, 10.86], [11.639, 2.509, 8.251], [1.441, 10.428, 10.857], [4.849, 5.445, 11.952], [3.823, 7.654, 8.603], [0.312, 13.54, 1.219], [3.864, 12.452, 4.718], [2.269, 2.231, 2.981], [0.491, 10.018, 6.916]]}}, "run_times": ["melt and quench on a learned NEP in LAMMPS, and an anneal on PET-MAD-S 1.6, 6 runs (100 atoms): 987 to 1,031 s each on 4 vCPUs (AMD EPYC).", "r²SCAN+rVV10 relaxation in VASP, 6 runs (100 atoms): 423 to 1,277 s each on 16 vCPUs (AMD EPYC, Intel Xeon).", "r²SCAN response to a field in VASP, with no result: 162 s on 16 vCPUs (AMD EPYC).", "r²SCAN+rVV10 elastic constants in VASP, 6 runs (100 atoms): 854 to 1,339 s each on 16 vCPUs (AMD EPYC, Intel Xeon).", "HSE06 levels in VASP, 4 runs (100 atoms): 171 to 269 s each on 16 vCPUs (AMD EPYC).", "r²SCAN optical spectrum in VASP, 4 runs (100 atoms): 459 to 985 s each on 16 vCPUs (AMD EPYC).", "r²SCAN response to a field in VASP, 3 runs (100 atoms): 1,473 to 3,266 s each on 16 vCPUs (AMD EPYC, Intel Xeon).", "r²SCAN+rVV10 force constants in VASP, 3 runs (100 atoms): 476 to 681 s each on 16 vCPUs (AMD EPYC)."]}